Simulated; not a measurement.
{"conductor": "Al3Sc (L12)", "boundary": "Σ5 (310)[001] symmetric tilt boundary", "disorientation_deg": 36.9, "guest": "O as an interstitial", "series": ["The resistance that guests add to the Σ5 (310)[001] symmetric tilt boundary of Al3Sc (L12)", "The resistance that O adds to conductors' grain boundaries"], "method": "Landauer transmission at zero bias between two semi-infinite perfect crystals, from plane-wave PAW DFT in our DFT code, in r²SCAN, PBEsol and LAK (the meta-GGA of Lebeda, Aschebrock and Kümmel), all on one structure. The junction's potential comes from a slab of 157 atoms, with about 15 Å or more of each crystal, k-points that span 38 Å or more, a Gaussian smearing of 0.1 eV and no search for lower electronic states. Each crystal's potential comes from a bulk run of its own. The plane waves fade out smoothly around 540 eV in r²SCAN, 510 eV in PBEsol and 570 eV in LAK. The conductance per area, G, is averaged over the electrons' energies at 300 K, with the atoms at rest, and is summed over 605 inequivalent k-points in r²SCAN, which the program refined. With G₁ and G₂ the perfect crystals' ballistic conductances, the specific resistance is 1/G − (1/G₁ + 1/G₂)/2, a formula that takes the arriving electrons' directions to be randomised. 1 fΩ m² is 10⁻¹⁵ Ω m². Those sizes and methods are of the cell with 1.89 guests per nm². The clean boundary has the same cutoffs, in its own repeat.", "structure_found_by": "The clean boundary is flat, ordered and at 0 K. 14,203 trials on interatomic potentials, ranked by the learned potential PET-MAD, proposed its forms, at the crystal's own composition. r²SCAN relaxed the best in a periodic bicrystal, whose boundaries are about 15 Å apart, and this is the lowest that ended soundly, or the simplest that ties with it. It was then set between two perfect crystals at r²SCAN's lattice, which were held at the offset of that bicrystal's grains, and r²SCAN relaxed the 21 Å between them again, in a slab with about 7 Å or more of each. At 0.95 guests per nm², a learned potential proposed the guest's sites, r²SCAN relaxed 8 of them, and the lowest sound one was taken. Each denser cell starts from that site in a smaller repeat, with no new search, so it needn't be the lowest form at its coverage, and whether it would form wasn't calculated. Every cell was relaxed as a bicrystal with guests at one of its two boundaries, whose grains could part and slide, and then between perfect crystals as the clean one was. The guests are an ordered array, and not a random one. The dilute guest had no moment over 0.1 μB, so no cell has spin.", "tests": "On 15 ordered grain boundaries in 11 conductors, 25 Å of each crystal in the slab changed the resistance by at most 0.5%. Relaxing a region about 10 Å thicker around each of those boundaries changed its resistance by at most 2%. As a second code, SIESTA with TBtrans repeated 200 of our smaller ordered boundaries in PBEsol, on the same structures and by the same formula. Of those, 95 had a guest, and 183 were drawn at random. It gave no result on 2 more. Our DFT code's whole resistance differed from SIESTA's by a median 1.3%, and by at most 20%. In seven null tests, in which the guest was the host's own atom in a shaken supercell, the resistance came within 1.5% of the clean boundary's, and our margin for a real change is twice that. Without the refined run, what the guests add in the main method moved by a median 0.2% of the clean boundary's resistance, and by at most 3%, in 51 cells of 19 cases. A null test at copper's coherent twin was then 3.6% off, so without that run the margin is 7% at a boundary that reflects under a tenth.", "lab_check": "We found no usable measurement of what a known amount of an impurity adds to a boundary's resistance. On elemental metals' clean boundaries this method missed its lab check, as in earlier studies, since real polycrystals resisted up to several times as much.", "the_dilute_site": {"about": "In r²SCAN, PBEsol and RPBE, on r²SCAN's structures, scaled to each method's lattice, at a fixed length and at 0 K. A negative energy favours the boundary over the guest's lowest such site in the bulk. In 20 tests, twice the area moved such an energy by about 0.04 eV on average (3 to 6% of the mean size), and by 0.2 eV at most. The lab check above isn't of these energies.", "sort": "an added atom", "distance_from_the_boundary's_plane_A": 1.18, "segregation_energy_eV": {"r²SCAN": -0.92, "PBEsol": -0.84, "RPBE": -0.8}}, "by_coverage": [{"guests_per_nm2": 0.95, "guests'_spacing_along_their_rows_and_between_those_A": [8.2, 12.9], "doubts": ["Some of these results are doubtful; see the notes after them."], "results": {"r²SCAN": {"specific_resistance_fOhm_m2": 1.84, "conductance_per_fOhm_m2": 0.2802, "perfect_crystal's_ballistic_conductance_per_fOhm_m2": 0.579, "percent_of_channels_reflected": 51.6, "program's_estimate_of_the_k_sum's_error_in_the_conductance_percent": 0.6}, "PBEsol": {"specific_resistance_fOhm_m2": 1.8, "conductance_per_fOhm_m2": 0.2844, "perfect_crystal's_ballistic_conductance_per_fOhm_m2": 0.581, "percent_of_channels_reflected": 51.1, "program's_estimate_of_the_k_sum's_error_in_the_conductance_percent": 0.7}, "LAK": {"specific_resistance_fOhm_m2": 1.87, "conductance_per_fOhm_m2": 0.2777, "perfect_crystal's_ballistic_conductance_per_fOhm_m2": 0.577, "percent_of_channels_reflected": 51.9, "program's_estimate_of_the_k_sum's_error_in_the_conductance_percent": 0.7}}, "clean_boundary's_specific_resistance_fOhm_m2": {"r²SCAN": 1.79, "PBEsol": 1.76, "LAK": 1.81}, "added_resistance_fOhm_m2": {"r²SCAN": 0.05, "PBEsol": 0.04, "LAK": 0.06}, "added_as_percent_of_the_clean": {"r²SCAN": 3, "PBEsol": 2, "LAK": 3}, "agreement": "The change is within our margin of 3% in some of the methods.", "in_r²SCAN": {"guest's_neighbours_within_1.25_times_its_shortest_bonds_A": {"Al": [1.8], "Sc": [2.05, 2.19, 2.19]}, "widening_over_the_clean_boundary_A": 0.04, "grains'_slide_from_the_start_A": 0.01, "largest_change_in_a_distance_under_3.5_A_from_the_start_A": 0.01, "guest's_Bader_charge_e": "left out, as the program doubted its basins"}, "notes_on_the_results": {"doubts": ["In r²SCAN and PBEsol and LAK this cell or the clean one lacks the second, refined self-consistent run, so their difference is less sure."]}}, {"guests_per_nm2": 1.89, "guests'_spacing_along_their_rows_and_between_those_A": [4.1, 12.9], "doubts": ["Some of these results are doubtful; see the notes after them."], "results": {"r²SCAN": {"specific_resistance_fOhm_m2": 2.01, "conductance_per_fOhm_m2": 0.2672, "perfect_crystal's_ballistic_conductance_per_fOhm_m2": 0.579, "percent_of_channels_reflected": 53.8, "program's_estimate_of_the_k_sum's_error_in_the_conductance_percent": 0.6}, "PBEsol": {"specific_resistance_fOhm_m2": 1.98, "conductance_per_fOhm_m2": 0.2705, "perfect_crystal's_ballistic_conductance_per_fOhm_m2": 0.581, "percent_of_channels_reflected": 53.5, "program's_estimate_of_the_k_sum's_error_in_the_conductance_percent": 0.6}, "LAK": {"specific_resistance_fOhm_m2": 2.04, "conductance_per_fOhm_m2": 0.2649, "perfect_crystal's_ballistic_conductance_per_fOhm_m2": 0.577, "percent_of_channels_reflected": 54.1, "program's_estimate_of_the_k_sum's_error_in_the_conductance_percent": 0.6}}, "clean_boundary's_specific_resistance_fOhm_m2": {"r²SCAN": 1.79, "PBEsol": 1.76, "LAK": 1.81}, "added_resistance_fOhm_m2": {"r²SCAN": 0.22, "PBEsol": 0.22, "LAK": 0.23}, "added_as_percent_of_the_clean": {"r²SCAN": 12, "PBEsol": 12, "LAK": 13}, "agreement": "All 3 methods with a value have it raise the resistance, by 12% to 13%.", "in_r²SCAN": {"guest's_neighbours_within_1.25_times_its_shortest_bonds_A": {"Al": [1.8], "Sc": [2.08, 2.23, 2.23]}, "widening_over_the_clean_boundary_A": 0.06, "grains'_slide_from_the_start_A": 0.0, "largest_change_in_a_distance_under_3.5_A_from_the_start_A": 0.29, "guest's_Bader_charge_e": "left out, as the program doubted its basins"}, "notes_on_the_results": {"doubts": ["In r²SCAN and PBEsol and LAK this cell or the clean one lacks the second, refined self-consistent run, so their difference is less sure."]}}], "the_boundary": {"about": "In r²SCAN, for the clean boundary in the periodic bicrystal. A bond joins unlike atoms within 3.61 Å. An atom is disturbed if its neighbours lie, as a root mean square, over a tenth of the shortest bond from their places in either grain.", "lattice_constants_A": [4.087, 4.087, 4.087], "energy_J_m2": 0.948, "excess_volume_A3_per_A2": 0.36, "repeat's_area_A2": 52.8, "the_boundary's_plane_is": "no mirror or glide plane", "disturbed_atoms_per_nm2": 36.0, "net_bonds_missing_per_nm2": 7.6, "shortest_distances_A": {"bicrystal": {"Al–Al": 2.54, "Al–Sc": 2.85, "Sc–Sc": 3.39}, "bulk": {"Al–Al": 2.89, "Al–Sc": 2.89, "Sc–Sc": 4.09}}}, "structure_at_1.89_guests_per_nm2": {"guest's_place_among_the_atoms_between_counted_from_0": 36, "repeat_in_the_plane_A": [[4.0866, 0.0, 0.0], [0.0, 12.923, 0.0]], "lower_crystal": {"fills_the_heights_below_A": 4.198, "vectors_A": [[4.0866, 0.0, 0.0], [0.0, 12.923, 0.0], [0.0, -3.8769, 1.2923]], "atoms_A": [["Sc", 3.065, 8.662, 7.106], ["Al", 5.108, 6.724, 7.752], ["Al", 5.108, 9.309, 9.044], ["Al", 3.065, 7.37, 9.691]]}, "atoms_between_A": [["Al", 3.065, 9.953, 4.525], ["Sc", 3.065, 3.501, 4.529], ["Al", 1.022, 8.016, 5.18], ["Al", 1.022, 1.564, 5.169], ["Al", 3.065, 6.082, 5.831], ["Sc", 3.065, 12.551, 5.809], ["Al", 1.022, 4.157, 6.476], ["Al", 1.022, 10.599, 6.451], ["Al", 3.065, 2.22, 7.105], ["Sc", 3.065, 8.651, 7.138], ["Al", 1.022, 0.272, 7.729], ["Al", 1.022, 6.726, 7.782], ["Al", 3.065, 11.249, 8.366], ["Sc", 3.065, 4.801, 8.435], ["Al", 1.022, 9.304, 9.055], ["Al", 1.022, 2.857, 9.068], ["Sc", 3.065, 0.9, 9.651], ["Al", 3.065, 7.363, 9.789], ["Al", 1.022, 11.906, 10.281], ["Al", 1.022, 5.475, 10.409], ["Sc", 3.065, 9.987, 10.909], ["Al", 3.065, 3.438, 11.01], ["Al", 1.022, 1.509, 11.626], ["Al", 1.022, 8.093, 11.751], ["Al", 3.065, 12.5, 12.294], ["Sc", 3.065, 6.017, 12.476], ["Al", 1.022, 3.976, 12.681], ["Al", 1.022, 10.7, 12.782], ["Sc", 3.065, 2.231, 13.805], ["Al", 1.022, 0.177, 14.028], ["Al", 1.022, 7.081, 14.174], ["Sc", 3.065, 9.112, 14.188], ["Al", 1.022, 4.64, 15.104], ["Al", 1.022, 10.761, 15.477], ["Al", 3.065, 6.405, 15.76], ["Al", 3.065, 12.527, 15.836], ["O", 3.065, 2.515, 15.863], ["Sc", 1.022, 1.809, 16.397], ["Al", 1.022, 8.273, 16.501], ["Al", 3.065, 10.03, 17.146], ["Al", 3.065, 3.769, 17.152], ["Sc", 1.022, 5.608, 17.814], ["Al", 1.022, 12.061, 17.846], ["Al", 3.065, 7.516, 18.469], ["Al", 3.065, 1.008, 18.498], ["Al", 1.022, 2.966, 19.053], ["Sc", 1.022, 9.419, 19.172], ["Al", 3.065, 11.381, 19.761], ["Al", 3.065, 4.928, 19.763], ["Sc", 1.022, 0.376, 20.438], ["Al", 1.022, 6.844, 20.427], ["Al", 3.065, 2.314, 21.056], ["Al", 3.065, 8.771, 21.088], ["Sc", 1.022, 4.246, 21.685], ["Al", 1.022, 10.727, 21.736], ["Al", 3.065, 12.656, 22.381], ["Al", 3.065, 6.189, 22.355], ["Al", 1.022, 1.674, 23.016], ["Sc", 1.022, 8.134, 23.019], ["Al", 3.065, 3.606, 23.651], ["Al", 3.065, 10.072, 23.67], ["Al", 1.022, 5.537, 24.299], ["Sc", 1.022, 12.01, 24.32], ["Al", 3.065, 7.475, 24.955], ["Al", 3.065, 1.025, 24.951]], "upper_crystal": {"fills_the_heights_above_A": 25.285, "vectors_A": [[-4.0866, 0.0, 0.0], [0.0, -12.923, 0.0], [0.0, 3.8769, 1.2923]], "atoms_A": [["Sc", 1.022, 9.418, 19.147], ["Al", -1.022, 11.356, 19.793], ["Al", -1.022, 8.772, 21.085], ["Al", 1.022, 10.71, 21.731]]}}, "run_times": ["r²SCAN relaxation between two leads, in our DFT code (108 atoms): 12 s on one H200.", "r²SCAN relaxation of a bicrystal and its third vector, in our DFT code, 4 runs (88 to 177 atoms): 78 to 311 s each on 32 vCPUs (AMD EPYC, AMD EPYC 9755, Intel Xeon).", "r²SCAN relaxation between two leads, in our DFT code (217 atoms): 26 s on one H100.", "r²SCAN transmission in our DFT code, 3 runs (156 to 313 atoms): 101 to 269 s each on one H100.", "PBEsol transmission in our DFT code, 3 runs (156 to 313 atoms): 80 to 232 s each on one H100.", "LAK transmission in our DFT code, 3 runs (156 to 313 atoms): 126 to 312 s each on one H100.", "r²SCAN relaxation between two leads, in our DFT code (109 atoms): 81 s on 32 vCPUs (AMD EPYC)."]}